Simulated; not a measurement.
{"formula": "NbPd4Al5", "space_group": "P4/mmm", "property": "Bader charges", "method": {"name": "r²SCAN, with Bader's analysis of the density", "program": "our DFT code", "known_error": "In our tests on over 100 crystals, our DFT code's and VASP's mean charges of an element differed by 0.01 e in the median, and by about 0.3 e at most, in perchlorates, where our DFT code's match a calculation with all the electrons."}, "notes": ["Sites are numbered by element in the order of the structure's list, and are given only where an element's atoms differ by 0.05 e or more.", "A Bader charge is not an oxidation state: in a salt it's usually smaller, and in an alloy it also counts how the atoms share the space.", "Our own script averages the atoms' charges, and gives any maximum of the density on a bond between two like atoms of a non-metal or metalloid to those atoms.", "Electrons between the atoms, as in an electride, count as an atom's unless the density has a maximum there."], "structure": {"cell": {"a": 2.998, "c": 16.336}, "sites": [["Nb", "1a", 0, 0, 0], ["Pd", "2g", 0, 0, 0.2119], ["Pd", "2g", 0, 0, 0.4043], ["Al", "1d", 0.5, 0.5, 0.5], ["Al", "2h", 0.5, 0.5, 0.1181], ["Al", "2h", 0.5, 0.5, 0.3081]], "relaxed_in": "r²SCAN", "starting_structure": "a calculated one from the Alexandria database"}, "values": {"mean_charges_e": {"Nb": 0.06, "Pd": -1.87, "Al": 1.48}, "charges_of_unlike_sites_e": {"Pd1": -1.9, "Pd2": -1.83, "Al1": 1.83, "Al2": 0.96, "Al3": 1.83}, "mean_basin_volumes_Å3": {"Nb": 18.9, "Pd": 21.8, "Al": 8.1}}, "ground_state": {"method": "r²SCAN", "program": "our DFT code", "energy_above_hull_meV_per_atom": 55, "magnetic_order": "none"}, "run_times": {"this_property": ["Our DFT code, r²SCAN single point with Bader charges (10 atoms, 576 k-points): 21 s on 4 vCPUs (AMD EPYC)."]}}